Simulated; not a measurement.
{"formula": "Sc2Cu4Ga3Al", "space_group": "P-4m2", "property": "electric field gradients and quadrupole couplings", "method": {"name": "r²SCAN", "program": "dft", "known_error": "In our tests on 74 crystals, 83 quadrupole couplings of various elements lay typically 10% from the measured ones, and within 25% four times in five, though small ones can be far off."}, "caution": "Some of these results are doubtful; see the notes after them.", "structure": {"cell": {"a": 3.875, "c": 10.43}, "sites": [["Sc", "2g", 0, 0.5, 0.2504], ["Cu", "1a", 0, 0, 0], ["Cu", "1b", 0.5, 0.5, 0], ["Cu", "2g", 0, 0.5, 0.6411], ["Ga", "1c", 0.5, 0.5, 0.5], ["Ga", "2g", 0, 0.5, 0.8622], ["Al", "1d", 0, 0, 0.5]], "relaxed_in": "r²SCAN", "starting_structure": "a calculated one from the Alexandria database"}, "values": {"sites": null}, "ground_state": {"method": "r²SCAN", "program": "dft", "energy_above_hull_meV_per_atom": 80, "magnetic_order": "none"}, "notes_on_the_results": {"notes": ["The gradients are for atoms at rest. Vzz is the tensor's principal value of largest size, in 10²¹ V/m², and η its asymmetry. C_Q is the size of eQVzz/h, for ⁶³Cu, which has spin 3/2 and Q = −220 mb (Stone, IAEA, INDC(NDS)-0833, 2021). A site's number counts its element's sites in the structure's order. None is given as a value, since a gradient at Cu didn't settle.", "The gradient at Cu1 didn't settle, since its Vzz of about −0.28 changes by 0.15 on a coarser mesh of k-points.", "The gradient at Cu2 didn't settle, since its Vzz of about −0.25 changes by 0.15 on a coarser mesh of k-points.", "At Cu3, Vzz = −0.56 at right angles to c and η = 0.29, so ⁶³Cu has C_Q = 2.96 MHz and its NQR line at 1.50 MHz.", "By Löwdin's projections, Cu3's d orbitals hold 9.69 electrons, and dxy + dx²−y² − (dxz + dyz)/2 − dz² is −0.01, with z along the axis of Vzz. These counts move charge from anions to cations, so they compare only between sites with like neighbours, and to about 0.03 electron. A positive imbalance makes Vzz more positive, but uneven p orbitals, which aren't counted, often outweigh it.", "Vzz at other sites: Sc +1.96, Ga1 −0.57, Ga2 −1.63, Al −0.97.", "At another element's site that isn't called unsure, a coarser mesh of k-points may change the gradient by up to a quarter, or by 0.04 × 10²¹ V/m² where it is small."]}, "run_times": {"this_property": ["r²SCAN single point with electric field gradients (10 atoms, 2,560 k-points): 35 s on 16 vCPUs (AMD EPYC).", "r²SCAN single point with electric field gradients (10 atoms, 1,152 k-points): 76 s on 4 vCPUs (AMD EPYC).", "r²SCAN single point (10 atoms, 588 k-points): 45 s on 4 vCPUs (AMD EPYC).", "Together these used 17 vCPU-minutes."]}}